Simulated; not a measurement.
{"formula": "Ca2Fe(BO3)2", "space_group": "P-1", "property": "orbital make-up of the electronic states", "method": {"name": "r²SCAN+U (U = 2.5 eV on Fe), with Löwdin's projections of the states", "program": "our DFT code", "known_error": "In our tests on eleven compounds of Cr to Ni, VASP's U, which acts on other orbitals than our DFT code's, gave the d states 1 to 9 points more of the valence edge, in one made the lowest empty state another band's, and moved the d states' centre up by up to 0.4 eV and the anion's p down by up to 0.6 in the five where those were compared, while another choice of orbitals often changes a share by 10 to 60% of itself."}, "notes": ["Our DFT code projects the states on free atoms' orbitals, made orthogonal by Löwdin's method, and our own script averages over energy, so counts and shares are approximate.", "A shell's centre is the mean energy of the middle 80% of its filled states, over all its element's atoms, and its marks are the means around their 10% and 90% points. Its count includes its share of the bonds, so a formally empty shell has one too.", "What a shell has below the lowest energy that is counted, as in the 2s bands of N, O and F, is left out, so its count can be short.", "Energies are from the valence-band top, and states are counted down to −12 eV. A shell may have gaps between its marks, so its centre is a mean and needn't be a level. Weight in a distant band can pull a mark far out, and the centre too.", "The U lowers the filled states of the shell that it acts on and raises the empty ones, so these figures depend on its size.", "The shares of the highest filled and the lowest empty state are means over any states that are degenerate with them. Those within 0.3 eV can differ, since a flatter band nearby can outweigh that state.", "The rest of the states lies in shells that aren't named, such as most elements' outer s, or in no orbital, as between the atoms. Most metals' empty p shells aren't projected on, so their neighbours' counts and shares take in part of that weight.", "The empty d shell of Ca is projected on for the shares, and not for the counts.", "The d shell of Ca is wide enough to take in part of the neighbours' states, so its weight in the filled states can be too high.", "The remaining notes are on the crystal's structure and ground state.", "In our tests on oxides, the gap in r²SCAN with a U missed measured ones by 0.5 eV on average, and was about as often too wide as too narrow.", "r²SCAN+U can choose the wrong magnetic order, or give one to a crystal that really has none."], "caution": "The crystal's structure or ground state is in some doubt; see the notes after the results.", "values": {"filled_shells": {"Fe 3d": {"electrons_per_atom": 6.2, "centre_eV": -3.36, "lower_mark_eV": -6.4, "upper_mark_eV": -0.4}, "B 2p": {"electrons_per_atom": 1.1, "centre_eV": -6.12, "lower_mark_eV": -7.2, "upper_mark_eV": -4.1}, "O 2p": {"electrons_per_atom": 5.1, "centre_eV": -4.38, "lower_mark_eV": -7.3, "upper_mark_eV": -2.1}}, "shares_within_0.3_eV_of_the_valence_band_top_percent": {"Fe 3d": 85, "O 2p": 13, "Ca 3d": 1, "B 2p": 1, "the rest": 1}, "shares_within_0.3_eV_of_the_conduction_band_bottom_percent": {"Fe 3d": 85, "Ca 3d": 5, "O 2p": 4, "B 2p": 2, "the rest": 4}, "shares_of_the_highest_filled_state_percent": {"Fe 3d": 80, "O 2p": 18, "B 2p": 1, "Ca 3d": 1, "the rest": 1}, "shares_of_the_lowest_empty_state_percent": {"Fe 3d": 74, "Ca 3d": 4, "O 2p": 3, "B 2p": 3, "the rest": 16}}, "structure": {"cell": {"a": 5.062, "b": 5.061, "c": 6, "alpha": 64.49, "beta": 87.95, "gamma": 59.84}, "sites": [["Ca", "2i", 0.1943, 0.5261, 0.6873], ["Fe", "1a", 0, 0, 0], ["B", "2i", 0.4538, 0.2063, 0.2438], ["O", "2i", 0.2225, 0.0125, 0.6837], ["O", "2i", 0.2691, 0.1485, 0.1378], ["O", "2i", 0.3243, 0.5022, 0.2731]], "relaxed_in": "r²SCAN+U (U = 2.5 eV on Fe)", "starting_structure": "a calculated one from the Alexandria database"}, "ground_state": {"method": "r²SCAN+U", "program": "our DFT code", "energy_above_hull_meV_per_atom": 27, "magnetic_order": "antiferromagnetic"}, "notes_on_the_results": {"notes": ["The remaining notes are on the crystal's structure and ground state.", "The lowest calculated mixture of competing phases rests on the fitted energy of Fe, with which that metal's compounds are usually off by 0.1 eV for each of its atoms, and seldom by over 0.3. Alloys and other metal-rich compounds of Fe are left out in r²SCAN+U, and one of them might lower the mixture.", "The electrons with a U may settle in several states, and this is the lowest that a search found in this cell."]}, "run_times": {"this_property": ["Our DFT code, r²SCAN+U single point with density of states, 2 runs (22 atoms, 100 k-points, 880-point k-mesh for the density of states, spin-polarised): 96 s to 2.5 min each on 16 vCPUs (AMD EPYC).", "Of these, the runs added for the analysis of the shells (methods run: r²SCAN+U) used 26 vCPU-minutes.", "Of these, the runs added for the analysis of the band edges (methods run: r²SCAN+U) used 39 vCPU-minutes.", "A calculation may also rest on runs that weren't added for it."]}}